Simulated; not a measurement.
{"property": "core-level binding energies and their shifts (XPS)", "surface": "Si(100)-(2×1), with one OH and one H on each dimer, and every OH on the same side of the row", "species": "SiCl2 (silicon dichloride), after a reaction on the surface. It has become Cl2HOSi (with OH from the slab, bonded to the surface's Si). Within the slab 1 Si–O bond opened.", "structure_from": "r²SCAN+rVV10 in our DFT code relaxed it, after a search with a learned potential. That search was for the whole adsorbate and met this product on the way, so other products may lie lower, and the barrier to it wasn't calculated. In that functional it lies at -2.68 eV from the clean slab and the free adsorbate.", "series": ["Core levels of the products of the adsorption of SiCl2 on Si(100), changing how the surface is ended"], "slab": "The slab was cut from the bulk crystal, with 7 atomic layers and an H-capped back. The lowest 2 layers and their H are held. The best arrangements from annealing with the learned potential PET-MAD-S were at most 0.01 eV lower in DFT. Here its cell has 57 Si, 24 H, 4 O and 2 Cl in all, on 1.18 nm², which makes 0.85 of the added species per nm². The clean face is metastable, as a rearranged form of a slab of 84 atoms lies about 0.8 eV lower in r²SCAN+rVV10.", "definition": "A binding energy is the energy that takes one electron out of that atom's core shell, with the other electrons relaxed and the nuclei held, as in the main line of an X-ray photoelectron spectrum (XPS). It counts from the clean face's vacuum level, with the substrate's own lines held where they are on the clean face, as spectra are aligned in practice. A measured spectrum counts from the sample's Fermi level, and so lies several eV lower, so it's the distances between the lines here, the substrate's included, that compare with one. A shift is this line less the other, so that a positive one is a higher binding energy. Its initial-state part is the change in the depth of the shell's Kohn–Sham level without a hole, and its final-state part is the rest, which is negative where the hole is better screened. Satellites, multiplets and vibrations are left out.", "method": "Plane-wave PAW DFT in VASP 6.6.1, in r²SCAN, HSE06 and PBEsol, all on that one structure, with a cutoff of 450 eV, real-space projectors, Gaussian smearing of 0.05 eV, a shifted 2×2 mesh, and the Coulomb kernel cut off across the vacuum. The PAW files are Si_GW, H, O and Cl_GW. Each energy is the difference of two self-consistent total energies, with and without the hole (ΔSCF). The hole is spherical and has no spin, and the rest of the core is frozen. The runs have no spin. The electron leaves the slab. Our own classical correction turns the thin slab, with a hole in every cell, into a thick solid with one hole. It treats the hole as a charge in a layered dielectric (after Komsa and Pasquarello, Phys. Rev. Lett. 110, 095505, 2013), whose permittivity is the slab's own answer to a field in r²SCAN. With a hole the bands' fillings are held, with few or no empty bands, so VASP's warnings of too few bands and of their order are expected. The energy is minimised until a step gains under 3 meV, or for at most 16 steps (twice, if those still gain over 30), in PBEsol from the ground state's orbitals, and then in each other functional from the last one's. That aims at the state which grows out of the ground state, though where the hole pulls an empty level down, electrons can drift into it. HSE06 took one point of that mesh, plus r²SCAN's change from there to the whole mesh. Charges are Bader's, from critic2, and count the hole's own. They're only a rough guide to a shift, since a hole makes its atom's basin swell, and the border between two atoms of one element moves easily. So a species' gain of Bader electrons overstates what the hole draws from the slab, most of all where its atom is bonded to the surface. A bond here is a distance within about 0.4 Å of the sum of two covalent radii.", "scale": "The calculation gives only differences, so each functional is made to match one measured line of each element, which no shift depends on: Si 2p3/2 at 107.1 eV in SiH4 gas (our estimate from the 107.3 eV that Ozaki et al., 2016 give for Si 2p, which we take for the doublet's centre); Cl 2p3/2 at 207.39 eV in HCl gas (as given by Beach, 1985); O 1s at 539.9 eV in H2O gas (as given by Ozaki et al., 2016).", "known_errors": "Our lab check was on bare and ended faces of Si, Ge, diamond and SiC, small organic molecules on Si and Ge, and bare III–V faces. r²SCAN missed 31 measured shifts between two lines of one element in one sample by 0.12 eV on average, or 25% of their mean size (HSE06 by 0.12 eV and PBEsol by 0.14 eV), and by 0.6 at most, and had the right sign in 24 of the 25 of 0.2 eV or more. It missed 6 distances between lines of unlike elements by 0.17 eV on average, or 0.06% (HSE06 by 0.16 eV and PBEsol by 0.24 eV), and by 0.3 at most. In a change of those from one species or surface to another it missed by 0.23 eV, or 25% of the changes' mean size. That met our own marks. It had no case like this one, with such a species on this sort of substrate, so these values' errors may be larger. On the molecules by which we chose the PAW files, r²SCAN's shifts differed on average from those of all-electron PySCF, whose whole core relaxes, by 0.18 eV for Si (7%; 6 molecules; 0.11 eV in the final-state part alone), 0.09 eV for Cl (3%; 7 molecules; 0.03 eV in the final-state part alone) and 0.03 eV for O (2%; 8 molecules; 0.05 eV in the final-state part alone). In tests on a few insulators and semiconductors, a line moved by 0.03 eV on average and 0.16 at most with the holes twice as far apart, at the same coverage (21 holes, in PBEsol); by 0.03 eV on average and 0.10 at most with a thicker slab (9 holes, in PBEsol); by 0.01 eV on average and 0.08 at most with a finer k-mesh (15 holes, in PBEsol); by 0.03 eV on average and 0.13 at most with a cutoff of 600 eV and exact projectors (9 holes, in r²SCAN). No shift of a surface species from a free molecule was checked against measurements, and such a one also has the error of the face's vacuum level. The lines are for this coverage, and include the field of the species in the other cells. In three PBEsol tests outside metals, a quarter of the coverage moved a line by 0.14 to 0.37 eV, or 14 to 27% of the species' change to the vacuum level. A line also depends on its structure: bonds 0.02 Å shorter moved one molecule's Hf 4f by 0.22 eV.", "substrate": {"about": "Its own lines are of a hole on one atom near the clean slab's middle, which is only 6 Å under its outermost atoms, moved by their initial-state shifts to the mean of that element's atoms there.", "binding_energy_eV": {"Si 2p3/2": {"r²SCAN": 103.57, "HSE06": 103.68, "PBEsol": 103.71}}, "standard_deviation_of_those_atoms'_levels_in_r²SCAN_eV": {"Si": 0.15}, "electronic_permittivity_in_the_slab's_middle_in_r²SCAN": 11.3, "change_of_the_vacuum_level_from_the_clean_face's_in_r²SCAN_eV": 0.49}, "lines": [{"line": "Si 2p3/2", "atom": "Si1", "which_is": "Si in Cl2Si, bonded to 2 Cl, and to O and Si of the surface", "atoms_like_it_with_itself": 1, "bond_lengths_ang": {"Cl": [2.06, 2.08], "surface O": [1.62], "surface Si": [2.34]}, "height_over_the_clean_face's_outermost_heavy_atom_ang": 0.5, "binding_energy_eV": {"r²SCAN": 106.51, "HSE06": 106.61, "PBEsol": 106.36}, "shifts": [{"from": "the substrate's own line", "eV": {"r²SCAN": 2.94, "HSE06": 2.93, "PBEsol": 2.65}, "initial-state_part_in_r²SCAN_eV": 1.78, "final-state_part_in_r²SCAN_eV": 1.16}, {"from": "free SiCl2's Si bonded to 2 Cl", "eV": {"r²SCAN": -2.72, "HSE06": -2.82, "PBEsol": -2.87}, "initial-state_part_in_r²SCAN_eV": -0.42, "final-state_part_in_r²SCAN_eV": -2.3}], "in_r²SCAN": {"bader_charge_without_and_with_the_hole_e": [2.06, 1.6], "species'_gain_of_bader_electrons_with_the_hole": 0.82, "correction_for_the_hole's_images_already_included_eV": 2.78}}, {"line": "Cl 2p3/2", "atom": "Cl2", "which_is": "Cl in Cl2Si, bonded to Si", "atoms_like_it_with_itself": 2, "bond_lengths_ang": {"Si": [2.06]}, "height_over_the_clean_face's_outermost_heavy_atom_ang": 2.1, "binding_energy_eV": {"r²SCAN": 204.16, "HSE06": 204.17, "PBEsol": 204.1}, "shifts": [{"from": "free SiCl2's Cl bonded to Si", "eV": {"r²SCAN": -1.97, "HSE06": -1.93, "PBEsol": -2.05}, "initial-state_part_in_r²SCAN_eV": -0.6, "final-state_part_in_r²SCAN_eV": -1.37}], "in_r²SCAN": {"bader_charge_without_and_with_the_hole_e": [-0.76, 0.01], "species'_gain_of_bader_electrons_with_the_hole": 0.48, "range_of_the_like_atoms'_initial-state_shifts_from_this_one_eV": [0.0, 0.27], "correction_for_the_hole's_images_already_included_eV": 3.04}}, {"line": "Si 2p3/2", "atom": "Si3", "which_is": "surface Si bonded to 3 Si, and to Si of the species", "atoms_like_it_with_itself": 1, "bond_lengths_ang": {"Si": [2.36, 2.36, 2.41], "species Si": [2.34]}, "height_over_the_clean_face's_outermost_heavy_atom_ang": -1.5, "binding_energy_eV": {"r²SCAN": 103.73, "HSE06": 103.87, "PBEsol": 103.87}, "shifts": [{"from": "the substrate's own line", "eV": {"r²SCAN": 0.16, "HSE06": 0.18, "PBEsol": 0.16}, "initial-state_part_in_r²SCAN_eV": 0.04, "final-state_part_in_r²SCAN_eV": 0.12}], "in_r²SCAN": {"bader_charge_without_and_with_the_hole_e": [0.09, -1.49], "correction_for_the_hole's_images_already_included_eV": 2.47}}, {"line": "O 1s", "atom": "O4", "which_is": "surface O bonded to H, and to Si of the species", "atoms_like_it_with_itself": 1, "bond_lengths_ang": {"H": [0.98], "species Si": [1.62]}, "hydrogen_bonds": ["donated to O, 1.77 Å from the H"], "height_over_the_clean_face's_outermost_heavy_atom_ang": 0.6, "binding_energy_eV": {"r²SCAN": 536.5, "HSE06": 536.48, "PBEsol": 536.46}, "in_r²SCAN": {"bader_charge_without_and_with_the_hole_e": [-1.5, -0.93], "correction_for_the_hole's_images_already_included_eV": 2.82}}], "agreement_of_the_functionals": {"shifts_whose_sign_they_agree_on": 4, "shifts_whose_sign_they_disagree_on": 0, "their_mean_span": "0.14 eV, or 7% of the shifts' mean size"}, "clean_face's_top_atoms'_binding_energies_in_r²SCAN_eV": ["O bonded to H and Si, 0.0 Å deep: 536.60", "Si bonded to O and 3 Si, 1.5 Å deep: 104.55", "Si bonded to H and 3 Si, 1.5 Å deep: 103.77", "Si bonded to 4 Si, 2.8 Å deep: 103.48"], "structure": {"about": "In Å, with z along the outward normal. The atoms with lines are numbered, and the rest of the species and the slab's nearest atoms follow.", "cell_ang": [[10.872, 0.0, 0.0], [0.0, 10.872, 0.0], [0.0, 0.0, 23.0]], "atoms": ["Si1 0.00 0.00 0.00", "Cl2 0.98 -0.97 1.52", "Si3 0.59 -0.88 -2.09", "O4 0.21 1.60 0.10", "Cl -2.03 -0.26 0.34", "H 1.11 1.94 -0.05", "H -2.45 -2.53 -0.07", "Si -1.24 -1.81 -3.26", "Si 1.51 0.92 -3.31", "Si 2.29 -2.59 -2.06", "O 2.77 2.32 -0.56", "H -2.81 2.54 -0.65", "H 2.66 -2.95 -0.67", "O -2.76 -3.33 -0.52", "H 3.33 2.94 -0.09", "Si 0.06 -3.09 -4.76", "Si 2.80 -0.37 -4.78"]}, "run_times": ["the ground state of a slab in VASP, in PBEsol and then r²SCAN, with its answer to a field (87 atoms): 403 s on 16 vCPUs (AMD EPYC).", "the ground state of a slab in VASP, in PBEsol and then r²SCAN and then HSE06 (87 atoms): 575 s on 16 vCPUs (AMD EPYC).", "a core hole of a slab in VASP, in PBEsol and then r²SCAN, 4 runs (87 atoms): 174 to 265 s each on 16 vCPUs (AMD EPYC).", "a core hole of a slab in VASP, in PBEsol and then r²SCAN and then HSE06, 4 runs (87 atoms): 369 to 423 s each on 16 vCPUs (AMD EPYC, Intel Xeon)."]}